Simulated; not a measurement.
{"formula": "AlSiP", "space_group": "R3m", "property": "orbital make-up of the electronic states", "method": {"name": "r²SCAN, with Löwdin's projections of the states", "program": "our DFT code", "known_error": "In our tests on 61 crystals, our DFT code and VASP agreed within 0.05 eV on a centre and 1 point on a share nine times in ten, but another choice of orbitals often changes a share by 10 to 60% of itself, and typically moves a centre by 0.1 eV, or by 0.3 for an early metal's d and 0.7 for a metal's p."}, "notes": ["Our DFT code projects the states on free atoms' orbitals, made orthogonal by Löwdin's method, and our own script averages over energy, so counts and shares are approximate.", "A shell's centre is the mean energy of the middle 80% of its filled states, over all its element's atoms, and its marks are the means around their 10% and 90% points. Its count includes its share of the bonds, so a formally empty shell has one too.", "Energies are from the valence-band top, and states are counted down to −17 eV. A shell may have gaps between its marks, so its centre is a mean and needn't be a level. Weight in a distant band can pull a mark far out, and the centre too.", "The shares of the highest filled and the lowest empty state are means over any states that are degenerate with them. Those within 0.3 eV can differ, since a flatter band nearby can outweigh that state.", "The remaining notes are on the crystal's structure and ground state.", "The gap in r²SCAN is typically 20 to 30% too narrow, by our tests."], "caution": "Some of these results are doubtful; see the notes after them.", "structure": {"cell": {"a": 3.856, "c": 28.693}, "sites": [["Al", "3a", 0, 0, 0], ["Al", "3a", 0, 0, 0.4445], ["Si", "3a", 0, 0, 0.2194], ["Si", "3a", 0, 0, 0.9133], ["P", "3a", 0, 0, 0.1397], ["P", "3a", 0, 0, 0.3623]], "relaxed_in": "r²SCAN", "starting_structure": "a calculated one from the Alexandria database"}, "values": {"filled_shells": {"Al 3p": {"electrons_per_atom": 1.8, "centre_eV": null, "lower_mark_eV": null, "upper_mark_eV": -1.3}, "Si 3p": {"electrons_per_atom": 2.8, "centre_eV": -3.24, "lower_mark_eV": null, "upper_mark_eV": -1.0}, "P 3p": {"electrons_per_atom": 3.9, "centre_eV": -3.25, "lower_mark_eV": -5.9, "upper_mark_eV": -1.3}}, "shares_within_0.3_eV_of_the_valence_band_top_percent": {"Si 3p": 68, "P 3p": 25, "Al 3p": 4, "the rest": 3}, "shares_within_0.3_eV_of_the_conduction_band_bottom_percent": {"Si 3p": 25, "Al 3p": 23, "P 3p": 5, "the rest": 47}, "shares_of_the_highest_filled_state_percent": {"Si 3p": 69, "P 3p": 26, "Al 3p": 3, "the rest": 3}, "shares_of_the_lowest_empty_state_percent": {"Si 3p": 21, "Al 3p": 19, "P 3p": 6, "the rest": 54}}, "ground_state": {"method": "r²SCAN", "program": "our DFT code", "energy_above_hull_meV_per_atom": 61, "magnetic_order": "none"}, "notes_on_the_results": {"notes": ["Part of Al 3p lies far down, among the s bands, which pull its lower mark down to −11.2 eV, and can pull its centre too, which comes out at −4.75 eV, so neither is given as a value.", "Part of Si 3p lies far down, among the s bands, which pull its lower mark down to −8.2 eV, so that isn't given as a value.", "The rest of the states lies in shells that aren't named, such as most elements' outer s, or in no orbital, as between the atoms. At the conduction-band bottom it is so large that the named shells are a poor description."]}, "run_times": {"this_property": ["Our DFT code, r²SCAN single point with density of states (6 atoms, 8×8×8 k-mesh, 17×17×17 k-mesh for the density of states): 12 s on 16 vCPUs (AMD EPYC)."]}}